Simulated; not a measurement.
{"formula": "SrCoIrO6", "space_group": "P312", "property": "altermagnetism and spin splitting", "method": {"name": "r²SCAN+U (U = 2.3 eV on Co)", "program": "dft", "known_error": "Its classing of a given order agreed with a second analysis for all 137 antiferromagnets in our tests, so it is as sure as the calculated order and structure."}, "notes": ["These values belong to the calculated collinear order, which may well not be the real one, and another order would have others.", "The values leave out spin–orbit coupling.", "The remaining notes are on the crystal's structure and ground state.", "The magnetic orders were compared without spin–orbit coupling, which is strong on Ir, and can change which is lowest.", "r²SCAN+U can choose the wrong magnetic order, or give one to a crystal that really has none."], "caution": "The crystal's structure or ground state is in some doubt; see the notes after the results.", "values": {"is_altermagnet": false, "largest_spin_moment_within_a_sphere_μB": 0.67}, "structure": {"cell": {"a": 5.039, "c": 5.351}, "sites": [["Sr", "1a", 0, 0, 0], ["Co", "1d", "1/3", "2/3", 0.5], ["Ir", "1f", "2/3", "1/3", 0.5], ["O", "6l", 0.0029, 0.3814, 0.6954]], "relaxed_in": "r²SCAN+U (U = 2.3 eV on Co)", "starting_structure": "a calculated one from the Alexandria database"}, "ground_state": {"method": "r²SCAN+U", "program": "dft", "energy_above_hull_meV_per_atom": 26, "magnetic_order": "antiferromagnetic"}, "notes_on_the_results": {"notes": ["In the calculated order, spins are opposed in 2/3 of the Ir–Ir pairs at 5.04 Å and in all at 5.35 Å. The real crystal's pattern can be another.", "It isn't an altermagnet, since a translation takes one spin's atoms to the other's, which makes the two spins' bands the same at every k-point. None of the orders that were searched is one.", "The remaining notes are on the crystal's structure and ground state.", "In its magnetic order, a distortion strains the crystal by up to 1.2% and shifts atoms by up to 0.03 Å, which is averaged out in the structure that is given.", "The crystal comes out as a metal with its U, which suits insulators: a U favours moments, and an order of charges or orbitals that would open a gap can be missed.", "Spin–orbit coupling takes the ground state's density of states at the Fermi level from 0.25 to 0.32 per eV per atom."]}}